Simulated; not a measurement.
{"formula": "BeGeAsP", "space_group": "I2_12_12_1", "property": "infrared spectrum", "method": {"name": "r²SCAN, from the harmonic vibrations at Γ and the Born charges", "program": "dft", "known_error": "In our tests of r²SCAN on 200 measured infrared and Raman lines of 41 crystals, half of the frequencies were within 1.6% and nine in ten within 7%, soft ones worst, but no intensity was compared with a measurement."}, "notes": ["By symmetry, the optical modes are 4A, seen in Raman spectra alone; and 5B1 + 6B2 + 6B3, seen in both Raman and infrared spectra.", "Only a few kinds of bond are examined in naming a mode's motion, so it may also stretch others.", "The lines are at their harmonic, transverse frequencies. Stability away from Γ wasn't calculated. Intensities are areas, averaged over directions and for a mole of the formula as it's written. A relative one has the largest as 100, and is null where symmetry forbids the line. Brackets give the direction of the field that is absorbed. Only the main shares of the kinetic energy are given."], "caution": "Some of these results are doubtful; see the notes after them.", "values": {"infrared_active_lines": 17, "strongest_line_cm-1": 569, "its_intensity_km_per_mol": 208, "total_intensity_km_per_mol": 788, "highest_polar_longitudinal_frequency_cm-1": 581, "lines": [{"frequency_cm-1": 124, "symmetry": "B2 (∥ b)", "relative_intensity": 0, "raman_active": true, "kinetic_energy": "Ge 56%, As 25%, P 17%"}, {"frequency_cm-1": 127, "symmetry": "B3 (∥ a)", "relative_intensity": 0, "raman_active": true, "kinetic_energy": "Ge 58%, As 20%, P 19%"}, {"frequency_cm-1": 157, "symmetry": "B2 (∥ b)", "relative_intensity": 2, "raman_active": true, "kinetic_energy": "As 82%"}, {"frequency_cm-1": 161, "symmetry": "A", "relative_intensity": null, "raman_active": true, "kinetic_energy": "As 47%, Ge 45%"}, {"frequency_cm-1": 164, "symmetry": "B1 (∥ c)", "relative_intensity": 10, "raman_active": true, "kinetic_energy": "As 66%, Ge 22%"}, {"frequency_cm-1": 220, "symmetry": "B3 (∥ a)", "relative_intensity": 11, "raman_active": true, "kinetic_energy": "P 68%, Ge 15%"}, {"frequency_cm-1": 244, "symmetry": "A", "relative_intensity": null, "raman_active": true, "kinetic_energy": "As 50%, Ge 36%"}, {"frequency_cm-1": 248, "symmetry": "B1 (∥ c)", "relative_intensity": 8, "raman_active": true, "kinetic_energy": "As 60%, Ge 24%"}, {"frequency_cm-1": 279, "symmetry": "B3 (∥ a)", "relative_intensity": 8, "raman_active": true, "kinetic_energy": "Ge 64%, As 34%"}, {"frequency_cm-1": 285, "symmetry": "B2 (∥ b)", "relative_intensity": 11, "raman_active": true, "kinetic_energy": "Ge 55%, As 45%"}, {"frequency_cm-1": 297, "symmetry": "B1 (∥ c)", "relative_intensity": 0, "raman_active": true, "kinetic_energy": "P 66%, As 28%"}, {"frequency_cm-1": 331, "symmetry": "B2 (∥ b)", "relative_intensity": 15, "raman_active": true, "kinetic_energy": "P 50%, Ge 39%"}, {"frequency_cm-1": 348, "symmetry": "A", "relative_intensity": null, "raman_active": true, "kinetic_energy": "P 78%, Ge 18%"}, {"frequency_cm-1": 365, "symmetry": "B3 (∥ a)", "relative_intensity": 17, "raman_active": true, "kinetic_energy": "P 75%, Ge 24%"}, {"frequency_cm-1": 370, "symmetry": "B1 (∥ c)", "relative_intensity": 14, "raman_active": true, "kinetic_energy": "P 83%"}, {"frequency_cm-1": 498, "symmetry": "B3 (∥ a)", "relative_intensity": 24, "raman_active": true, "kinetic_energy": "Be 96%", "motion": "stretches Be–As"}, {"frequency_cm-1": 501, "symmetry": "B2 (∥ b)", "relative_intensity": 4, "raman_active": true, "kinetic_energy": "Be 92%", "motion": "stretches Be–As and Be–P"}, {"frequency_cm-1": 545, "symmetry": "B2 (∥ b)", "relative_intensity": 86, "raman_active": true, "kinetic_energy": "Be 86%", "motion": "stretches Be–P and Be–As"}, {"frequency_cm-1": 555, "symmetry": "B3 (∥ a)", "relative_intensity": 67, "raman_active": true, "kinetic_energy": "Be 80%, P 19%", "motion": "stretches Be–P"}, {"frequency_cm-1": 563, "symmetry": "A", "relative_intensity": null, "raman_active": true, "kinetic_energy": "Be 94%", "motion": "stretches Be–As and Be–P"}, {"frequency_cm-1": 569, "symmetry": "B1 (∥ c)", "relative_intensity": 100, "raman_active": true, "kinetic_energy": "Be 81%, P 15%", "motion": "stretches Be–P and Be–As"}]}, "structure": {"cell": {"a": 5.284, "b": 5.297, "c": 10.628}, "sites": [["Be", "4c", 0, 0.25, 0.1184], ["Ge", "4c", 0, 0.25, 0.6221], ["As", "4a", 0.2182, 0, 0.25], ["P", "4b", 0.25, 0.4777, 0]], "relaxed_in": "r²SCAN", "starting_structure": "a calculated one from the Open Quantum Materials Database"}, "ground_state": {"method": "r²SCAN", "program": "dft", "energy_above_hull_meV_per_atom": 8, "magnetic_order": "none"}, "notes_on_the_results": {"notes": ["The second strongest line, at 545 cm⁻¹, is 86% as strong as the strongest, so a small error could make them change places.", "The Born charges, as means over directions and each element's atoms, are 0.99 for Be, 1.85 for Ge, −1.27 for As and −1.58 for P. A line's dipole needn't follow from the mean Born charges, since their principal values run from −1.69 to −1.04 for As and from −1.93 to −1.34 for P.", "The remaining notes are on the crystal's structure and ground state.", "At its size, the gap in r²SCAN is typically 20 to 40% too narrow, by our tests, and can be under half the real one."]}, "run_times": {"this_property": ["r²SCAN DFPT Γ-point phonons, permittivity and Born charges with their ground state (8 atoms, 144 k-points, 9×9×9 k-mesh for the density and further k-points of its own for the field's response): 45 s on 16 vCPUs (AMD EPYC)."]}}